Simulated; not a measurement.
{"material": "amorphous Si₃₆Ta₃₅La₂₉ oxynitride with 23% N", "family": "silicate, aluminate and oxynitride glasses", "design": {"Al": 0, "Mg": 0, "Sr": 0, "La": 29, "Y": 0, "Sc": 0, "Ta": 35, "Ti": 0, "nitrogen": 23}, "nominal_atomic_percent": {"Si": 12.76, "Ta": 12.41, "La": 10.28, "O": 49.7, "N": 14.85}, "method": "A learned potential (a NEP fitted to r²SCAN) cooled 16 melts of about 401 atoms from 3594 K at 7 K/ps in LAMMPS. Anions were kept from pairing in the melts, and any percentage of N in the name is of the anions. The densities and neighbours are the potential's, at 300 K, over the 16 that stayed amorphous. The mean coordination counts the anions around a cation, which lie within 3.2 Å of La, 2.1 Å of Si and 2.6 Å of Ta, or 0.1 Å more for nitrogen. The neighbours are counted in the same way. The rest are means over small cells, which the potential quenched faster. r²SCAN in the DFT code relaxed the atoms without spin, in a cell whose volume the potential had set, and HSE06 was run on the result. A gap lies between a cell's highest filled and lowest empty levels at Γ, so tail and defect states count. The formation energy is from the elements' crystals and O₂ and N₂ molecules, with no correction. The quench is many orders of magnitude faster than any real melt's, and the glass has no hydrogen or pores, so a deposited film may be denser or lighter. This composition may crystallise, unmix or lose nitrogen when it is really melted.", "check_against_measurements": {"summary": "This method's density was compared with 56 measurements on bulk silicate, aluminate and oxynitride glasses, of which 23 were new after the potential's last refit. It was 4% low on average and 11% low at worst, in the only glass with Ta, and a change between two glasses was off by 3.7% (root mean square). Only one glass had Ti, and every one with nitrogen also had Mg, Sr, Sc, Y or La. The number density is the same quantity over the known mean mass, so it has the same errors. No deposited film was compared, and nor was any gap, formation energy or coordination number.", "properties": {"density": {"bar": "met", "least_change_taken_as_resolved": "8%"}, "number density": {"bar": "met", "least_change_taken_as_resolved": "8%"}}}, "density_g_per_cm3": {"mean": 5.834, "standard_error": 0.016}, "atoms_per_nm3": {"mean": 69.763, "standard_error": 0.177}, "mean_coordination": {"mean": 5.527, "standard_error": 0.017}, "formation_energy_ev_per_atom": {"mean": -2.701, "standard_error": 0.008}, "r2scan_gap_ev": {"mean": 2.95, "standard_error": 0.093}, "hse06_gap_ev": {"mean": 3.833, "standard_error": 0.106}, "each_glass_density_g_per_cm3": [5.814, 5.863, 5.868, 5.871, 5.952, 5.786, 5.793, 5.761, 5.708, 5.882, 5.878, 5.824, 5.91, 5.756, 5.803, 5.879], "neighbours": {"La": {"O": {"number": 6.232, "distance_angstrom": 2.584}, "N": {"number": 1.224, "distance_angstrom": 2.731}}, "Si": {"O": {"number": 2.813, "distance_angstrom": 1.644}, "N": {"number": 1.191, "distance_angstrom": 1.716}}, "Ta": {"O": {"number": 3.717, "distance_angstrom": 2.023}, "N": {"number": 1.776, "distance_angstrom": 2.021}}}, "small_cells": {"asked": 6, "relaxed": 6, "with_hse06": 6, "whose_relaxation_ended_early": 0, "with_crystalline_order": 0}, "run_times": ["a learned potential's quench at 7 K/ps in LAMMPS, 4 melts to a run, 4 runs (400 to 403 atoms): 2,966 to 3,044 s each on 4 vCPUs (AMD EPYC).", "a learned potential's quench of 6 small cells in LAMMPS (79 atoms): 172 s on 4 vCPUs (AMD EPYC).", "r²SCAN relaxation, 6 runs (76 to 82 atoms): 51 to 113 s each on 16 vCPUs (AMD EPYC, Intel Xeon).", "r²SCAN single point, 6 runs (76 to 82 atoms): 10 to 17 s each on 16 vCPUs (Intel Xeon).", "HSE06 single point, 6 runs (76 to 82 atoms): 22 to 38 s each on 16 vCPUs (Intel Xeon)."]}